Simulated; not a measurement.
{"formula": "Ba2CuAl", "space_group": "Amm2", "property": "plasma frequency and Fermi velocity", "method": {"name": "r²SCAN", "program": "The DFT code and BoltzTraP2 26.3.1", "known_error": "In our tests on 28 metals, its plasma frequencies missed the measured ones by 13% in the median and were mostly too high, most of all in the magnets Fe and FeSn, at 1.7 and 2.6 times the measured."}, "notes": ["BoltzTraP2 interpolated the bands from 620 irreducible k-points. The sums over the Fermi surface are at 300 K, without spin–orbit coupling. The plasma frequency is Drude's, unscreened. All electrons are taken to have one mean free path λ, which isn't calculated. Correlations that make electrons heavier are left out."], "caution": "The crystal's structure or ground state is in some doubt; see the notes after the results.", "structure": {"cell": {"a": 4.616, "b": 5.421, "c": 10.993}, "sites": [["Ba", "2a", 0, 0, 0], ["Ba", "2b", 0.5, 0, 0.3058], ["Cu", "2a", 0, 0, 0.6889], ["Al", "2b", 0.5, 0, 0.6226]], "relaxed_in": "r²SCAN", "starting_structure": "a calculated one from the Alexandria database"}, "values": {"plasma_frequency_eV": 2.4, "rms_fermi_velocity_1e5_m_per_s": 3.34, "resistivity_times_mean_free_path_1e-16_ohm_m2": 30.1, "lowest_plasma_frequency_eV": 1.78, "highest_plasma_frequency_eV": 2.92, "resistivity_times_mean_free_path_along_best_axis_1e-16_ohm_m2": 20.8, "resistivity_times_mean_free_path_along_worst_axis_1e-16_ohm_m2": 54.6}, "ground_state": {"method": "r²SCAN", "program": "dft", "energy_above_hull_meV_per_atom": 80, "magnetic_order": "none"}, "notes_on_the_results": {"notes": ["The plasma frequency is 2.92 eV along a, 2.36 along b and 1.78 along c, with a root mean square of 2.40. On their own k-mesh, these sums have 0.68 states per eV and atom at the Fermi level.", "The resistivity times λ is 20.8 × 10⁻¹⁶ Ω m² along a, 30.0 along b and 54.6 along c, with a harmonic mean of 30.1.", "The remaining notes are on the crystal's structure and ground state.", "Another structure of this formula, one from Alexandria in space group R3m, lies 18 meV per atom below the crystal."]}, "run_times": {"this_property": ["r²SCAN single point with band energies, 4 runs (4 atoms, 336 k-points): from 25 s (bands at 92 k-points) to 41 s (bands at 320 k-points) on 4 vCPUs (Intel Xeon), summing to 2.2 min.", "r²SCAN single point with band energies (4 atoms, 336 k-points, bands at 620 k-points): 11 s on 16 vCPUs (AMD EPYC).", "BoltzTraP2, band interpolation and Boltzmann transport, 3 runs (4 atoms, 4 bands): from 4 s (92 irreducible k-points) to 6 s (620 irreducible k-points) on 4 vCPUs (AMD EPYC), summing to 15 s.", "Together these used 13 vCPU-minutes."]}}